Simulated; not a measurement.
{"formula": "ZrO2", "space_group": "Pca2_1", "property": "point defect", "of": {"defect": "Ca on Zr's site"}, "method": {"name": "r²SCAN supercell at one k-point, searched from several starting structures in PBEsol, corrected for its size, and set against HSE06's band edges, with the energies of the states that are stable or nearly so from a larger supercell of 192 atoms", "program": "VASP 6.6.1, with our DFT code for the band edges and the permittivity, and pydefect 0.10.1 for the correction", "known_error": "This sort of defect wasn't checked systematically, but donors' levels deeper than 0.1 eV were 0.4 eV from measured ones on average, and anion vacancies' 0.6 eV, and localised holes were up to 0.8 eV too deep; formation energies were 0.5 eV off for Schottky and Frenkel pairs, nearly all in halides, and a like calculation of neutral oxygen vacancies was 0.8 eV off; those tests had no larger supercell."}, "notes": ["Charges from +2 to −2 were calculated, in a supercell of 96 atoms whose images lie 10.6 Å apart. There, at one mean-value k-point, away from Γ, VASP relaxed 52 defect structures with PBEsol, and then, with r²SCAN, the best at each charge that the defect held. A relaxation stops, often at its first step in the second functional, once it is predicted to gain under 4 meV more in the first or 8 meV in the second, and that gain is counted. One that runs out of steps may have up to 50 meV left. The size correction (after Kumagai and Oba) uses a static permittivity of 22 to 28 by axis.", "The remaining notes are on the crystal's structure and ground state.", "The gap in r²SCAN is typically 20 to 30% too narrow, by our tests."], "caution": "Some of these results are doubtful; see the notes after them.", "values": {"host_band_gap_eV": 5.5, "stable_charges": [0, -1, -2], "further_charges_may_be_stable": true, "transition_levels": [{"charges": "0/-1", "above_valence_band_eV": 0.98, "below_conduction_band_eV": 4.51}, {"charges": "-1/-2", "above_valence_band_eV": 1.02, "below_conduction_band_eV": 4.48, "kind": "hole localised at the defect"}], "formation_energy_with_fermi_level_at_valence_band_top_eV": {"0": 3.64, "-1": 4.63, "-2": 5.64}, "formation_energy_with_fermi_level_in_mid_gap_eV": 0.15, "growth_for_these_energies": {"favours_the_defect": "most", "chemical_potentials_from_elements_at_0_K_eV": {"Ca": -5.87, "Zr": -8.98}, "in_equilibrium_with": ["O₂ gas at 1000 K and 1 bar", "solid Ca₂Zr₇O₁₆ (structure by analogy)"]}, "unpaired_electrons": {"0": 0, "-1": 1, "-2": 0}, "capture_of_a_carrier": {"charge_before": -1, "captures": "electron", "zero_phonon_line_eV": 4.48, "relaxation_energy_eV": 1.11, "mean_phonon_energy_meV": 55, "huang_rhys_factor": 20.1, "classical_barrier_to_nonradiative_capture_eV": 2.55, "emission_peak_if_radiative_eV": 3.37, "emission_width_at_300_K_eV": 0.66}}, "structure": {"cell": {"a": 5.287, "b": 5.073, "c": 5.098}, "sites": [["Zr", "4a", 0.0306, 0.2336, 0], ["O", "4a", 0.1342, 0.4323, 0.3582], ["O", "4a", 0.2294, 0.9637, 0.7512]], "relaxed_in": "r²SCAN", "starting_structure": "a calculated one from the Materials Project"}, "ground_state": {"method": "r²SCAN", "program": "our DFT code", "energy_above_hull_meV_per_atom": 17, "magnetic_order": "none"}, "notes_on_the_results": {"notes": ["Aligned by the mean electrostatic potential, HSE06's valence-band top lies 0.73 eV below r²SCAN's, and its conduction-band bottom 0.38 eV above r²SCAN's, whose gap is 4.39 eV with the supercell's settings. Unless it is said below, a deep level stays put while those edges move, so its depth changes by that edge's shift.", "With r²SCAN, VASP also relaxed the states that are stable or nearly so in a larger supercell, of 192 atoms whose images lie 14.4 Å apart, and corrected them likewise. That changed their energies by +0.05 eV at +1, −0.04 eV at 0, 0.00 eV at −1 with the hole trapped and −0.01 eV at −2. The results include those changes, while the structures, the relaxation that follows a capture and any other state's energy are the first cell's. Counting from the valence-band top, the first cell alone gave (+1/0) at 0.19 eV; (0/−1) at 0.94 eV; (−1/−2) at 1.03 eV. Not all of that is settled.", "At the level (−1/−2) the hole is localised on a single O (one with 1 Ca and 2 Zr neighbours). Its energy is taken from the orbital that it empties, in the distorted cell with that orbital filled, since r²SCAN would spread it out, and moves with the valence-band top from r²SCAN to HSE06.", "At a charge of −2, it has 7 O at 2.19 to 2.41 Å, where Zr had 7 O at 2.04 to 2.27 Å. At a charge of 0, it has 7 O at 2.14 to 2.37 Å, where Zr had 7 O at 2.04 to 2.27 Å, and one O atom has moved 0.9 Å off its site, and two O have formed a bond of 1.50 Å. At a charge of +1, with one unpaired electron and 70% of the atoms' spin on two O, it has 7 O at 2.23 to 2.34 Å, where Zr had 7 O at 2.04 to 2.27 Å, and lies 0.3 Å off the site, and one O atom has moved 1.3 Å off its site, and two O have formed a bond of 1.40 Å. At a charge of −1 the defect has the localised hole. 71% of its orbital is on one O, with 9% on another O nearby. The first O's 2 bonds to Zr, of 2.04 Å, lengthen by 0.14 Å, and its bond to Ca, of 2.19 Å, lengthens by 0.04 Å.", "At a charge of −1 the defect can capture an electron from the conduction-band bottom, which frees 4.48 eV. The atoms then move, by 2.1 amu^½ Å in mass-weighted distance, and give 1.11 eV to phonons, so the emission peaks at 3.37 eV. Of that relaxation, 0.31 eV is the correction for the cell's size, mostly for the ions' polarisation beyond it. The motion and its forces are only those within the cell. By the forces that set off that motion, the phonons' mean energy is 55 meV, and so the Huang–Rhys factor is 20. That makes the band 0.58 eV wide at half its height in the cold, and 0.66 eV at 300 K. The two states' parabolas cross 2.6 eV up, which is the classical barrier to capture without light. Any error in HSE06's gap passes into these energies. Stiff modes rule the phonons' mean energy, so the Huang–Rhys factor is a lower bound. The electron is taken from its band's edge, though by this method it first traps itself in this crystal, by perhaps 0.28 eV, which would lower the zero-phonon line by as much. In our tests in GaN, this method's emission peaks were 0.15 to 0.9 eV too low.", "At a charge of +1, but for the move of the valence-band top to HSE06's, holes are bound hardly more deeply than in the perfect crystal, if at all, and may lie on the host. So that charge isn't counted. By this method a hole also traps itself in the perfect crystal, by 0.52 eV, so no more than the rest of its depth binds it to the defect. Whether a charge more positive than 0 is stable isn't known, since that turns on an energy that this method can't give.", "These numbers aren't settled, and are only for information. With the Fermi level at the valence-band top, the formation energy came out at 3.55 eV at a charge of +1. Counted from the valence-band top, the runs put the level (+1/0) at 0.10 eV.", "O₂ is taken as no richer than at 1000 K and 1 bar, and all else is at 0 K. With the Fermi level less than 2.67 eV below the conduction-band bottom its energy is below zero, so it would form until it had pushed the Fermi level back.", "The charge −1 is stable by only 0.02 eV, which is within this method's error, so it may not be stable at all. This Ca has no valence electron left to give once the defect's charge is −2, so at 0 the further holes are on the host's atoms. Only the nearest neighbours are listed, so longer bonds may be left out. HSE06 often makes so wide a gap too narrow, by a few tenths of an eV or, in the widest, by over 2 eV, so levels may lie further from one edge or both than is given, and one just inside the true gap may be missed. The edges' error also passes into the formation energies of charged states, and of those with a shallow or localised carrier.", "This defect has no settled list of stable charges in HSE06 or DD-RSH-CAM, so the functionals aren't compared on those, or on whether it has donor or acceptor levels. The one level that can be compared is (0/−2): HSE06 and DD-RSH-CAM put it 20% and 28% of the way up their gaps, and differ by 8% of the gap. Levels that aren't settled in HSE06 or DD-RSH-CAM are left out of this comparison, and the functionals may differ more on those. These results aren't independent: each hybrid starts from r²SCAN's structures and spins and tries no other charge, and r²SCAN takes HSE06's band edges.", "Across a series of dopants on Zr's site in this crystal, r²SCAN, HSE06 and DD-RSH-CAM agree on the trend of the levels that all three give as values. Among 12 dopants, 24 pairs of those levels have the same charges and lie at least 5% of the gap apart in some functional, and all three put 24 of these pairs in the same order. That leaves out any level that one of them doesn't settle, on which they may agree less. On whether a dopant can turn positive, negative, both or neither anywhere in the gap, they agree for 9 of the 10 whose stable charges all three give.", "The remaining notes are on the crystal's structure and ground state.", "The crystal lies 17 meV per atom above another structure of this formula, a measured one (COD 2300296) in space group P2_1/c."]}, "run_times": {"this_property": ["Our DFT code, r²SCAN single point (12 atoms, 72 k-points): 4 s on 4 vCPUs (AMD EPYC).", "Our DFT code, HSE06 single point with band energies (12 atoms, 36 k-points, bands at 8 k-points): 55 s on 16 vCPUs (Intel Xeon).", "Our DFT code, r²SCAN single point with band energies (12 atoms, 128 k-points, bands at 4 k-points): 6 s on 4 vCPUs (AMD EPYC).", "Our DFT code, r²SCAN DFPT Γ-point phonons, permittivity and Born charges with their ground state (12 atoms, 72 k-points, further k-points of its own for the field's response): 13 s on 16 vCPUs (AMD EPYC).", "pydefect, finite-size charge corrections, 48 runs: 2 to 6 s each on 4 vCPUs, summing to 2.0 min.", "Its runs, timed or not, include those on the perfect crystal, and any on an element, but not those behind its hull of competing phases."]}}